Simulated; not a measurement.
{"formula": "MgNi2AsO6", "space_group": "P1", "property": "phonon spectrum", "method": {"name": "harmonic phonons by finite displacements in r²SCAN+U", "program": "The DFT code for the forces and phonopy 4.13 for the interpolation, with our own scripts for the force constants and sums", "known_error": "In our tests of r²SCAN on magnetic insulators, mostly with a U, the highest optical frequency at Γ, without any longitudinal shift, was typically 1% from the measured one and at worst 35% (17 crystals), and the entropy, which lacks the spins' part, up to 22% too low (4)."}, "notes": ["The force constants are from frozen waves at 8 distinct wavevectors, on a superlattice that is at least 9 Å across.", "The LO–TO splitting is from Born charges and ε∞ found by perturbation theory with PBEsol+U, on the crystal as relaxed in PBEsol+U, with a U of 6.2 eV on Ni, so the longitudinal modes and the highest frequency are less sure than the rest.", "The optical frequencies at Γ are without the shift of the longitudinal modes.", "On a superlattice under 10 Å across the displacements may be off by 5% or more, since it has few of the long waves on which they rest.", "The sums over the modes are given whether or not the crystal survives to each temperature, and leave out anharmonicity, thermal expansion and the spins' part.", "An instability between the calculated wavevectors could be missed, as could a weak one to a uniform strain.", "The Debye temperature is that of a Debye spectrum with the same mean frequency, and can lie far from the usual one, which rests on the sound waves.", "The dispersion's lines are in the reciprocal axes of the conventional cell, and run from Γ up to the wave that doubles the primitive cell. A point with * is interpolated, which is least sure for the lowest branches, and can make a real mode imaginary. At ζ = 0 the longitudinal modes have their shift for that direction. On a superlattice under 10 Å across, a low mode with * can be off by half or more, as one was in our test of HfVGe.", "Wavevectors q are in the reciprocal axes of the conventional cell.", "The remaining notes are on the crystal's structure and ground state.", "In our tests on oxides of divalent Mn or Ni, the gap in r²SCAN with a U was mostly too narrow, by up to 1.8 eV.", "r²SCAN+U can choose the wrong magnetic order, or give one to a crystal that really has none."], "values": {"has_imaginary_modes": false, "highest_frequency_cm-1": 724, "optical_frequencies_at_gamma_cm-1": [208, 225, 245, 278, 292, 300, 316, 320, 325, 355, 363, 387, 396, 410, 444, 474, 474, 480, 556, 561, 567, 575, 581, 626, 677, 687, 718], "highest_longitudinal_frequency_at_gamma_cm-1": 723, "frequencies_at_zone_boundary_cm-1": {"q = (0, 0, 1/2)": [118, 124, 168, 177, 195, 227, 257, 305, 318, 321, 327, 342, 364, 374, 389, 393, 404, 435, 466, 487, 500, 541, 567, 584, 590, 614, 656, 666, 698, 715], "q = (1/2, 1/2, 0)": [126, 148, 168, 184, 204, 232, 259, 279, 290, 313, 318, 330, 342, 354, 380, 408, 427, 447, 465, 498, 501, 527, 556, 589, 592, 633, 639, 676, 684, 723], "q = (1/2, 0, 0)": [134, 144, 167, 183, 205, 246, 254, 274, 285, 313, 326, 339, 350, 360, 392, 402, 425, 435, 479, 503, 514, 546, 559, 569, 591, 623, 629, 679, 691, 724], "q = (0, 1/2, 1/2)": [134, 150, 170, 184, 206, 233, 252, 270, 296, 311, 324, 328, 350, 372, 385, 401, 419, 448, 464, 516, 521, 547, 554, 569, 584, 619, 645, 664, 708, 714], "q = (0, 1/2, 0)": [139, 159, 184, 194, 213, 226, 247, 254, 281, 294, 319, 336, 343, 394, 403, 412, 427, 444, 457, 506, 515, 547, 577, 581, 606, 614, 639, 672, 684, 717], "q = (1/2, 0, 1/2)": [143, 157, 186, 195, 206, 229, 241, 258, 279, 304, 331, 338, 349, 385, 390, 400, 412, 442, 488, 492, 512, 533, 580, 584, 608, 616, 638, 661, 699, 710], "q = (1/2, 1/2, 1/2)": [148, 156, 176, 191, 205, 227, 244, 258, 277, 303, 320, 334, 353, 362, 386, 409, 420, 432, 468, 492, 522, 560, 568, 589, 604, 615, 634, 662, 701, 707]}, "dispersion_cm-1": {"(ζ, 0, 0)": {"ζ = 0": [0, 0, 0, 209, 226, 246, 280, 293, 301, 316, 324, 325, 358, 387, 394, 397, 410, 445, 474, 481, 517, 558, 565, 575, 580, 609, 632, 677, 688, 720], "ζ = 1/4*": [80, 88, 150, 189, 217, 227, 268, 280, 301, 314, 322, 336, 358, 376, 395, 406, 417, 429, 477, 493, 519, 545, 564, 571, 585, 616, 633, 678, 689, 722], "ζ = 1/2": [134, 144, 167, 183, 205, 246, 254, 274, 285, 313, 326, 339, 350, 360, 392, 402, 425, 435, 479, 503, 514, 546, 559, 569, 591, 623, 629, 679, 691, 724]}, "(0, ζ, 0)": {"ζ = 0": [0, 0, 0, 209, 228, 245, 281, 293, 307, 316, 324, 331, 356, 375, 388, 401, 413, 444, 475, 480, 541, 557, 567, 569, 579, 614, 652, 677, 687, 721], "ζ = 1/4*": [89, 100, 153, 198, 211, 223, 266, 279, 294, 314, 321, 333, 352, 386, 401, 404, 416, 441, 472, 490, 520, 560, 572, 577, 584, 613, 649, 677, 686, 720], "ζ = 1/2": [139, 159, 184, 194, 213, 226, 247, 254, 281, 294, 319, 336, 343, 394, 403, 412, 427, 444, 457, 506, 515, 547, 577, 581, 606, 614, 639, 672, 684, 717]}, "(0, 0, ζ)": {"ζ = 0": [0, 0, 0, 211, 226, 245, 279, 293, 307, 318, 324, 349, 359, 363, 392, 396, 410, 444, 474, 480, 488, 556, 561, 568, 576, 611, 648, 677, 695, 718], "ζ = 1/4*": [70, 77, 132, 201, 210, 220, 270, 298, 309, 321, 336, 348, 362, 366, 385, 398, 406, 441, 469, 487, 492, 552, 562, 575, 582, 613, 651, 673, 695, 717], "ζ = 1/2": [118, 124, 168, 177, 195, 227, 257, 305, 318, 321, 327, 342, 364, 374, 389, 393, 404, 435, 466, 487, 500, 541, 567, 584, 590, 614, 656, 666, 698, 715]}}, "density_of_states": {"bin_width_cm-1": 40, "percent_of_modes": [0, 0, 2, 4, 7, 6, 6, 8, 9, 7, 9, 4, 6, 5, 9, 6, 4, 6, 1]}, "mean_frequency_cm-1": 410, "mean_frequency_by_element_cm-1": {"Mg": 322, "Ni": 270, "As": 303, "O": 490}, "debye_temperature_of_the_mean_frequency_K": 787, "widest_gap_cm-1": 0, "zero_point_energy_meV_per_atom": 76.3, "vibrational_free_energy_meV_per_atom": {"50 K": 76, "100 K": 76, "200 K": 70, "298 K": 58, "600 K": -12, "1000 K": -160}, "vibrational_entropy_J_per_K_mol_atoms": {"50 K": 0.4, "100 K": 2.3, "200 K": 8.4, "298 K": 14.7, "600 K": 29.2, "1000 K": 41.2}, "isochoric_heat_capacity_J_per_K_mol_atoms": {"50 K": 1.1, "100 K": 5.1, "200 K": 13.2, "298 K": 17.9, "600 K": 22.8, "1000 K": 24.1}, "isochoric_specific_heat_at_298_K_J_per_g_K": 0.572, "mean_on_site_force_constant_N_per_m": {"Mg": 163, "Ni": 306, "As": 508, "O": 248}, "rms_displacement_along_one_axis_at_298_K_Å": {"Mg": 0.07, "Ni": 0.059, "As": 0.053, "O": 0.067}, "rms_displacement_along_one_axis_at_0_K_Å": {"Mg": 0.049, "Ni": 0.036, "As": 0.031, "O": 0.05}, "rms_displacement_by_axis_at_298_K_Å": {"Mg": {"a": 0.068, "b": 0.07, "c": 0.07}, "Ni": {"a": 0.058, "b": 0.057, "c": 0.059}, "As": {"a": 0.051, "b": 0.051, "c": 0.053}, "O": {"a": 0.066, "b": 0.066, "c": 0.068}}}, "structure": {"cell": {"a": 4.877, "b": 4.923, "c": 5.313, "alpha": 62.86, "beta": 89.86, "gamma": 61.36}, "sites": [["Mg", "1a", 0, 0, 0], ["Ni", "1a", 0.2855, 0.4315, 0.8617], ["Ni", "1a", 0.7953, 0.4058, 0.3982], ["As", "1a", 0.4813, 0.0283, 0.4575], ["O", "1a", 0.0995, 0.4917, 0.203], ["O", "1a", 0.2298, 0.9185, 0.6738], ["O", "1a", 0.4013, 0.9211, 0.191], ["O", "1a", 0.5911, 0.1984, 0.6601], ["O", "1a", 0.6886, 0.2201, 0.1991], ["O", "1a", 0.8517, 0.5664, 0.6527]], "relaxed_in": "r²SCAN+U (U = 2.4 eV on Ni)", "starting_structure": "a calculated one from the Alexandria database"}, "ground_state": {"method": "r²SCAN+U", "program": "dft", "energy_above_hull_meV_per_atom": 47, "magnetic_order": "antiferromagnetic"}, "notes_on_the_results": {"notes": ["The zone's boundary is listed only where a wave doubles the cell. The softest mode there has 39% of its kinetic energy on As, 35% on Ni and 23% on O.", "The spectrum has no gap wider than 6 cm⁻¹.", "The forces are those of its calculated antiferromagnetic order at 0 K."]}, "run_times": {"this_property": ["r²SCAN+U single point, 280 runs (spin-polarised): from 25 s (20 atoms, 320 k-points) to 10 min (40 atoms, 160 k-points) on 16 vCPUs, summing to 9.0 h.", "PBEsol+U single point, 4 runs (20 atoms, spin-polarised): from 20 s (32 k-points, light settings) to 37 s (60 k-points) on 4 vCPUs (Intel Xeon), summing to 1.9 min.", "PBEsol+U single point, 2 runs (20 atoms, spin-polarised): 27 s (200 k-points) and 58 s (256 k-points) on 16 vCPUs (Intel Xeon).", "PBEsol+U search for the lowest filling of the orbitals, 2 runs (20 atoms, 18 k-points, spin-polarised, light settings): 22 to 45 s each on 4 vCPUs (Intel Xeon).", "PBEsol+U relaxation (20 atoms, 96 k-points, spin-polarised, 7 steps): 37 s on 16 vCPUs (Intel Xeon).", "PBEsol+U single point with band energies, 2 runs (20 atoms, 200 k-points, spin-polarised): 42 s (bands at 59 k-points) and 2.5 min (bands at 356 k-points) on 16 vCPUs (Intel Xeon).", "PBEsol+U DFPT permittivity and Born charges with their ground state (20 atoms, 200 k-points, further k-points of its own for the field's response, spin-polarised): 2.6 min on 16 vCPUs (Intel Xeon).", "phonopy, phonon spectrum and thermal properties from given force constants (10 atoms): 7 s on 4 vCPUs (AMD EPYC).", "phonopy, phonon density of states from given force constants (10 atoms): 4 s on 4 vCPUs (AMD EPYC).", "phonopy, phonon dispersion from given force constants (10 atoms): 1 s on 4 vCPUs (AMD EPYC).", "Together these used 146 vCPU-hours."]}}